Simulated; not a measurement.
{"material": "NbRh₃ on Si(111)", "family": "metallic compounds on silicon and germanium", "design": {"semiconductor": "Si", "face": "(111)", "contact": "NbRh3"}, "name": "NbRh₃ on Si(111)", "semiconductor": "Si", "semiconductor_face": "(111)", "contact": "NbRh3", "contact_structure": "relaxed from COD 1539040", "contact_space_group": "Pm-3m", "spin": "none, so any magnetic order is left out", "terminating_element": null, "segregated_element": null, "method": "Periodic cells of alternating semiconductor and contact, each with two interfaces and its own orientation of the contact, which takes the strain. The learned potential PET-MAD chose each cell's endings and arrangement. Our DFT code then relaxed all but the semiconductor's middle in r²SCAN (PAW, 480 eV). A barrier joins r²SCAN's Fermi level to the bulk's HSE06 band edges through the electrostatic potential in that middle, with spin–orbit coupling in the valence edge. It and the interface energy are means of the cell's two interfaces. The interface energy is against the bulk semiconductor and the strained contact, whose strain energy is the learned potential's, at the chemical potentials given, which are in the middle of any range that is left free, and against the pure element for any added atoms. That with no reservoir has each cell at the potentials that favour it least, of those that the two crystals allow. A relaxation has settled once its forces are under 0.12 eV/Å and the next step promises under 0.03 eV, or once they are under 0.35 eV/Å and two steps have gained under 0.03 eV.", "check_against_measurements": {"summary": "This method failed its comparison with measurements on such contacts. Against published barriers of 12 compound contacts on Si and Ge, half of them sputtered nitrides and most with one reading, it was 0.30 eV off (root mean square). The difference between two contacts was 0.36 eV off, which is worse than the 0.26 eV of predicting none, and had the right sign in only 7 of 18 pairs that differ by 0.2 eV or more. Three of the nitrides, including the worst miss, had an amorphous layer at the interface, which the calculation lacks, but it fails without them too. SiGe and interface energies are unchecked. So these values are this method's, and aren't known to be a real contact's.", "properties": {}}, "notes": ["every interface is clean and at 0 K; the search lets the outer 3 to 4 Å of each crystal mix, which for a reactive metal can take up most or all of the contact, as that may be only 11 Å thick", "the search is short and can miss the lowest arrangement, and the barriers have no image lowering or band bending", "the k-mesh is shifted to leave out the zone's centre, so states at a band's very edge aren't sampled; a negative barrier means that the Fermi level lies in the band, and its size is rough", "VASP supplied the band edges' small steps from the k-mesh to the true extrema, and the spin–orbit shift"], "caution": "Some of these results are doubtful; see the notes after them.", "electron_barrier_eV": 0.54, "hole_barrier_eV": 0.58, "hse06_band_gap_eV": 1.12, "interface_energy_J_per_m2": -1.45, "interface_energy_with_no_reservoir_J_per_m2": -1.18, "values_are": "means over the cells", "cells_without_a_result": 0, "barrier_standard_error_eV": 0.1, "barrier_standard_error_is": "from the 0.14 eV by which such a contact's cells usually scatter", "chemical_potentials_against_the_elements_eV": {"Si": 0.0, "Nb": -1.15, "Rh": -0.38}, "cells": [{"contact_face": "(111)", "contact_strains_percent": [5.5, 5.5], "area_angstrom2": 115.3, "formula": "Nb27Rh88Si137", "electron_barrier_eV": 0.63, "hole_barrier_eV": 0.49, "interface_energy_J_per_m2": -0.31, "rough_electron_barriers_at_the_semiconductors_upper_and_lower_faces_from_the_field_in_its_middle_eV": [0.71, 0.55], "depth_of_the_deepest_atom_whose_bonding_differs_from_the_bulks_angstrom": 6.3, "k_mesh": [4, 4, 1], "largest_force_eV_per_angstrom": 0.068, "relaxation_settled": true, "thickest_mixed_layer_angstrom": 2.7, "contact_atoms": 115, "contact_atoms_over_3.6_angstrom_from_the_semiconductors": 64, "structure_from_the_learned_potential": {"lattice_angstrom": [[11.539, 0.0, 0.0], [-5.77, 9.993, 0.0], [-3.206, -3.503, 37.954]], "species": ["Nb", "Nb", "Nb", "Nb", "Rh", "Rh", "Rh", "Rh", "Rh", "Rh", "Rh", "Rh", "Rh", "Rh", "Rh", "Rh", "Nb", "Nb", "Nb", "Nb", "Rh", "Rh", "Rh", "Rh", "Rh", "Rh", "Rh", "Rh", "Rh", "Rh", "Rh", "Rh", "Si", "Si", "Si", "Si", "Si", "Si", "Si", "Si", "Si", "Si", "Si", "Si", "Si", "Si", "Rh", "Rh", "Si", "Si", "Si", "Si", "Si", "Si", "Si", "Si", "Si", "Si", "Si", "Si", "Si", "Si", "Si", "Si", "Si", "Si", "Si", "Si", "Si", "Si", "Si", "Si", "Si", "Si", "Si", "Si", "Si", "Si", "Si", "Si", "Si", "Si", "Si", "Si", "Si", "Si", "Si", "Si", "Si", "Si", "Si", "Si", "Si", "Si", "Si", "Si", "Si", "Si", "Si", "Si", "Si", "Si", "Si", "Si", "Si", "Si", "Si", "Si", "Si", "Si", "Si", "Si", "Si", "Si", "Si", "Si", "Si", "Si", "Si", "Si", "Si", "Si", "Si", "Si", "Si", "Si", "Si", "Si", "Si", "Si", "Si", "Si", "Si", "Si", "Si", "Si", "Si", "Si", "Si", "Si", "Si", "Si", "Si", "Si", "Si", "Si", "Si", "Si", "Si", "Si", "Si", "Si", "Si", "Si", "Si", "Si", "Si", "Rh", "Si", "Si", "Si", "Si", "Rh", "Si", "Si", "Rh", "Rh", "Rh", "Rh", "Si", "Si", "Rh", "Rh", "Rh", "Nb", "Rh", "Rh", "Nb", "Rh", "Rh", "Nb", "Rh", "Si", "Si", "Si", "Si", "Si", "Si", "Rh", "Rh", "Rh", "Rh", "Rh", "Rh", "Rh", "Rh", "Rh", "Rh", "Rh", "Rh", "Nb", "Nb", "Nb", "Nb", "Nb", "Nb", "Nb", "Nb", "Rh", "Rh", "Rh", "Rh", "Rh", "Rh", "Rh", "Rh", "Rh", "Rh", "Rh", "Rh", "Nb", "Nb", "Nb", "Nb", "Rh", "Rh", "Rh", "Rh", "Rh", "Rh", "Rh", "Rh", "Rh", "Rh", "Rh", "Rh", "Nb", "Nb", "Nb", "Nb", "Rh", "Rh", "Rh", "Rh", "Rh", "Rh", "Rh", "Rh", "Rh", "Rh", "Rh", "Rh"], "cartesian_positions_angstrom": [[6.884, 6.953, -14.669], [9.74, 1.926, -14.658], [1.117, 6.913, -14.614], [3.992, 1.946, -14.517], [-0.338, 4.502, -14.634], [-1.746, 6.93, -14.598], [8.358, 4.442, -14.618], [5.482, 9.448, -14.641], [2.526, 9.488, -14.593], [4.066, 6.943, -14.606], [2.606, 4.432, -14.596], [1.196, 1.958, -14.566], [6.868, 1.934, -14.544], [-3.213, 9.52, -14.553], [5.418, 4.463, -14.554], [-0.326, 9.479, -14.512], [6.891, 3.678, -12.66], [4.023, 8.646, -12.69], [-1.842, 8.585, -12.63], [1.064, 3.703, -12.664], [-3.194, 6.109, -12.407], [-1.697, 3.64, -12.383], [-0.317, 1.123, -12.455], [-4.644, 8.65, -12.381], [-0.36, 6.128, -12.299], [2.63, 6.124, -12.413], [5.51, 6.176, -12.347], [8.324, 1.158, -12.277], [1.188, 8.606, -12.287], [3.886, 3.706, -12.16], [5.512, 1.161, -12.086], [2.518, 1.089, -12.036], [7.134, 7.113, -10.648], [-1.966, 5.264, -10.624], [0.883, 0.143, -10.592], [-0.335, 7.786, -10.562], [1.214, 5.502, -10.575], [-0.388, 2.667, -10.577], [4.406, 5.468, -10.501], [7.029, 0.173, -10.538], [8.536, 2.857, -10.526], [5.355, 2.91, -10.518], [4.088, 0.062, -10.496], [2.208, 3.008, -10.483], [9.83, 0.473, -10.543], [2.584, 7.616, -10.561], [4.903, 8.218, -10.202], [6.952, 4.718, -10.138], [0.03, 6.701, -8.394], [-1.829, 3.276, -8.383], [-3.848, 6.669, -8.348], [3.855, 6.671, -8.364], [-5.707, 9.964, -8.315], [7.694, 0.017, -8.26], [5.758, 3.328, -8.236], [2.019, 3.287, -8.173], [-1.869, 9.992, -8.172], [7.782, 4.421, -7.531], [1.922, 7.77, -7.486], [9.669, 1.098, -7.49], [5.791, 7.74, -7.5], [0.052, 4.45, -7.517], [-1.903, 7.736, -7.474], [3.883, 4.472, -7.425], [1.965, 1.076, -7.41], [5.812, 1.115, -7.405], [7.693, 4.442, -5.104], [5.77, 7.773, -5.104], [9.616, 1.11, -5.104], [0.0, 4.442, -5.104], [-1.923, 7.773, -5.104], [1.923, 1.11, -5.104], [3.846, 4.442, -5.104], [1.923, 7.773, -5.104], [5.77, 1.11, -5.104], [-1.923, 5.552, -4.318], [-3.846, 8.883, -4.318], [0.0, 2.221, -4.318], [1.923, 5.552, -4.318], [0.0, 8.883, -4.318], [3.846, 2.221, -4.318], [5.77, 5.552, -4.318], [3.846, 8.883, -4.318], [7.693, 2.221, -4.318], [-1.923, 5.552, -1.963], [-3.846, 8.883, -1.963], [0.0, 2.221, -1.963], [1.923, 5.552, -1.963], [0.0, 8.883, -1.963], [3.846, 2.221, -1.963], [5.77, 5.552, -1.963], [3.846, 8.883, -1.963], [7.693, 2.221, -1.963], [0.0, 6.662, -1.178], [-1.923, 9.993, -1.178], [1.923, 3.331, -1.178], [3.846, 6.662, -1.178], [1.923, 9.993, -1.178], [5.77, 3.331, -1.178], [-3.846, 6.662, -1.178], [0.0, 0.0, -1.178], [-1.923, 3.331, -1.178], [0.0, 6.662, 1.178], [-1.923, 9.993, 1.178], [1.923, 3.331, 1.178], [3.846, 6.662, 1.178], [1.923, 9.993, 1.178], [5.77, 3.331, 1.178], [-3.846, 6.662, 1.178], [5.77, 9.993, 1.178], [-1.923, 3.331, 1.178], [1.923, 7.773, 1.963], [5.77, 1.11, 1.963], [3.846, 4.442, 1.963], [5.77, 7.773, 1.963], [9.616, 1.11, 1.963], [7.693, 4.442, 1.963], [-1.923, 7.773, 1.963], [1.923, 1.11, 1.963], [0.0, 4.442, 1.963], [1.923, 7.773, 4.318], [5.77, 1.11, 4.318], [3.846, 4.442, 4.318], [5.77, 7.773, 4.318], [9.616, 1.11, 4.318], [7.693, 4.442, 4.318], [-1.923, 7.773, 4.318], [1.923, 1.11, 4.318], [0.0, 4.442, 4.318], [3.846, 8.883, 5.104], [7.693, 2.221, 5.104], [5.77, 5.552, 5.104], [-3.846, 8.883, 5.104], [0.0, 2.221, 5.104], [-1.923, 5.552, 5.104], [0.0, 8.883, 5.104], [3.846, 2.221, 5.104], [1.923, 5.552, 5.104], [-3.908, 8.914, 7.391], [7.669, 2.262, 7.448], [3.749, 2.196, 7.41], [5.739, 5.538, 7.456], [-1.862, 5.577, 7.468], [3.767, 8.928, 7.501], [1.942, 5.555, 7.533], [-0.076, 8.948, 7.525], [-3.778, 6.714, 8.227], [5.68, 3.22, 8.289], [3.688, 0.022, 8.338], [0.054, 6.742, 8.371], [3.885, 6.729, 8.368], [5.731, 9.885, 8.358], [7.622, 0.079, 8.342], [9.421, 3.454, 8.472], [2.035, 3.366, 8.478], [-0.059, 2.229, 8.725], [6.317, 5.208, 9.845], [3.065, 9.153, 10.212], [6.264, 8.794, 10.402], [2.636, 6.399, 10.564], [3.288, 3.039, 10.51], [8.325, 3.974, 10.542], [2.603, 0.739, 10.556], [-1.75, 8.868, 10.576], [-1.208, 6.296, 10.585], [0.656, 7.68, 10.652], [-3.574, 6.861, 10.642], [5.809, 3.052, 10.694], [4.957, 6.837, 10.727], [7.284, 0.934, 10.818], [0.086, 1.659, 11.038], [5.266, 0.436, 11.984], [3.554, 4.749, 12.122], [-2.069, 5.011, 12.341], [9.49, 0.281, 12.433], [8.019, 2.562, 12.44], [1.643, 2.696, 12.487], [0.813, 5.41, 12.545], [-5.038, 9.871, 12.487], [2.872, 7.578, 12.583], [6.537, 5.175, 12.609], [-1.326, 7.683, 12.616], [-1.011, 2.942, 12.781], [4.829, 2.797, 12.845], [3.003, 0.62, 12.873], [-3.711, 7.737, 12.9], [5.24, 7.807, 12.894], [0.861, 8.754, 12.982], [0.82, 6.808, 14.585], [-0.56, 4.34, 14.64], [9.52, 1.791, 14.658], [6.548, 6.733, 14.68], [5.191, 4.289, 14.647], [8.012, 4.298, 14.653], [2.357, 9.379, 14.694], [-3.446, 9.249, 14.696], [2.238, 4.331, 14.621], [3.741, 1.845, 14.707], [5.097, 9.329, 14.735], [-0.631, 9.383, 14.735], [6.666, 1.653, 14.783], [3.662, 6.542, 14.842], [0.788, 1.662, 14.836], [-2.089, 6.58, 14.886], [0.738, 8.596, 16.877], [3.614, 3.554, 16.887], [-4.993, 8.555, 16.928], [-2.117, 3.534, 16.882], [5.143, 5.95, 16.911], [8.02, 1.001, 16.88], [-0.604, 6.003, 16.878], [2.23, 0.971, 16.884], [2.217, 5.982, 16.867], [5.121, 1.007, 16.888], [-3.562, 5.946, 16.906], [-0.668, 0.989, 16.912], [3.712, 8.441, 16.876], [6.586, 3.434, 16.831], [-2.076, 8.458, 16.874], [0.809, 3.457, 16.823], [3.694, 0.059, 19.059], [0.792, 5.046, 19.055], [9.462, 0.042, 19.066], [6.571, 5.074, 19.074], [2.239, 7.63, 19.029], [5.122, 2.662, 19.027], [-3.53, 7.633, 19.044], [-0.642, 2.665, 19.021], [-0.632, 7.628, 19.036], [2.254, 2.633, 19.016], [5.146, 7.615, 19.05], [8.026, 2.655, 19.037], [6.582, 0.133, 19.049], [3.68, 5.138, 19.048], [0.816, 0.133, 19.061], [-2.062, 5.137, 19.05], [0.779, 1.852, 21.144], [-2.109, 6.845, 21.169], [6.55, 1.866, 21.137], [3.669, 6.861, 21.144], [-0.655, 9.274, 21.206], [2.249, 4.28, 21.181], [5.154, 9.277, 21.217], [8.029, 4.315, 21.232], [-3.55, 9.28, 21.248], [-0.647, 4.286, 21.224], [2.25, 9.28, 21.218], [5.12, 4.317, 21.221], [3.678, 1.789, 21.194], [0.795, 6.795, 21.188], [9.481, 1.803, 21.188], [6.586, 6.812, 21.241]]}, "structure_relaxed_in_r2scan": {"lattice_angstrom": [[11.539, 0.0, 0.0], [-5.77, 9.993, 0.0], [-3.226, -3.486, 37.982]], "species": ["Nb", "Nb", "Nb", "Nb", "Rh", "Rh", "Rh", "Rh", "Rh", "Rh", "Rh", "Rh", "Rh", "Rh", "Rh", "Rh", "Nb", "Nb", "Nb", "Nb", "Rh", "Rh", "Rh", "Rh", "Rh", "Rh", "Rh", "Rh", "Rh", "Rh", "Rh", "Rh", "Si", "Si", "Si", "Si", "Si", "Si", "Si", "Si", "Si", "Si", "Si", "Si", "Si", "Si", "Rh", "Rh", "Si", "Si", "Si", "Si", "Si", "Si", "Si", "Si", "Si", "Si", "Si", "Si", "Si", "Si", "Si", "Si", "Si", "Si", "Si", "Si", "Si", "Si", "Si", "Si", "Si", "Si", "Si", "Si", "Si", "Si", "Si", "Si", "Si", "Si", "Si", "Si", "Si", "Si", "Si", "Si", "Si", "Si", "Si", "Si", "Si", "Si", "Si", "Si", "Si", "Si", "Si", "Si", "Si", "Si", "Si", "Si", "Si", "Si", "Si", "Si", "Si", "Si", "Si", "Si", "Si", "Si", "Si", "Si", "Si", "Si", "Si", "Si", "Si", "Si", "Si", "Si", "Si", "Si", "Si", "Si", "Si", "Si", "Si", "Si", "Si", "Si", "Si", "Si", "Si", "Si", "Si", "Si", "Si", "Si", "Si", "Si", "Si", "Si", "Si", "Si", "Si", "Si", "Si", "Si", "Si", "Si", "Si", "Si", "Si", "Rh", "Si", "Si", "Si", "Si", "Rh", "Si", "Si", "Rh", "Rh", "Rh", "Rh", "Si", "Si", "Rh", "Rh", "Rh", "Nb", "Rh", "Rh", "Nb", "Rh", "Rh", "Nb", "Rh", "Si", "Si", "Si", "Si", "Si", "Si", "Rh", "Rh", "Rh", "Rh", "Rh", "Rh", "Rh", "Rh", "Rh", "Rh", "Rh", "Rh", "Nb", "Nb", "Nb", "Nb", "Nb", "Nb", "Nb", "Nb", "Rh", "Rh", "Rh", "Rh", "Rh", "Rh", "Rh", "Rh", "Rh", "Rh", "Rh", "Rh", "Nb", "Nb", "Nb", "Nb", "Rh", "Rh", "Rh", "Rh", "Rh", "Rh", "Rh", "Rh", "Rh", "Rh", "Rh", "Rh", "Nb", "Nb", "Nb", "Nb", "Rh", "Rh", "Rh", "Rh", "Rh", "Rh", "Rh", "Rh", "Rh", "Rh", "Rh", "Rh"], "cartesian_positions_angstrom": [[6.933, 6.94, -14.686], [9.746, 1.9, -14.672], [1.158, 6.89, -14.643], [4.025, 1.924, -14.551], [-0.323, 4.519, -14.654], [-1.729, 6.896, -14.614], [8.404, 4.408, -14.63], [5.562, 9.404, -14.673], [2.533, 9.479, -14.6], [4.127, 6.896, -14.633], [2.652, 4.438, -14.602], [1.25, 1.924, -14.576], [6.89, 1.898, -14.55], [-3.202, 9.507, -14.559], [5.429, 4.437, -14.575], [-0.282, 9.474, -14.511], [6.935, 3.662, -12.691], [4.056, 8.644, -12.734], [-1.838, 8.555, -12.674], [1.087, 3.714, -12.714], [-3.181, 6.064, -12.392], [-1.661, 3.648, -12.389], [-0.309, 1.088, -12.527], [-4.632, 8.61, -12.364], [-0.366, 6.14, -12.304], [2.725, 6.118, -12.414], [5.563, 6.114, -12.41], [8.309, 1.154, -12.268], [1.2, 8.583, -12.298], [3.906, 3.704, -12.147], [5.532, 1.134, -12.083], [2.524, 1.056, -12.023], [7.104, 7.056, -10.651], [-1.861, 5.29, -10.59], [0.858, 0.152, -10.619], [-0.348, 7.83, -10.578], [1.248, 5.576, -10.621], [-0.351, 2.573, -10.626], [4.397, 5.576, -10.547], [7.024, 0.111, -10.55], [8.603, 2.888, -10.539], [5.353, 2.888, -10.553], [4.075, 0.041, -10.516], [2.21, 3.019, -10.517], [9.819, 0.49, -10.604], [2.658, 7.633, -10.596], [4.936, 8.314, -10.088], [6.884, 4.683, -10.166], [0.026, 6.708, -8.423], [-1.887, 3.333, -8.376], [-3.856, 6.665, -8.338], [3.844, 6.645, -8.368], [-5.721, 9.993, -8.304], [7.727, -0.005, -8.269], [5.759, 3.315, -8.254], [1.982, 3.3, -8.21], [-1.858, 9.98, -8.182], [7.752, 4.434, -7.5], [1.923, 7.752, -7.477], [9.668, 1.137, -7.483], [5.79, 7.75, -7.49], [0.028, 4.459, -7.525], [-1.898, 7.726, -7.473], [3.875, 4.437, -7.428], [1.97, 1.081, -7.421], [5.831, 1.102, -7.413], [7.693, 4.442, -5.104], [5.77, 7.773, -5.104], [9.616, 1.11, -5.104], [0.0, 4.442, -5.104], [-1.923, 7.773, -5.104], [1.923, 1.11, -5.104], [3.846, 4.442, -5.104], [1.923, 7.773, -5.104], [5.77, 1.11, -5.104], [-1.923, 5.552, -4.318], [-3.846, 8.883, -4.318], [0.0, 2.221, -4.318], [1.923, 5.552, -4.318], [0.0, 8.883, -4.318], [3.846, 2.221, -4.318], [5.77, 5.552, -4.318], [3.846, 8.883, -4.318], [7.693, 2.221, -4.318], [-1.923, 5.552, -1.963], [-3.846, 8.883, -1.963], [0.0, 2.221, -1.963], [1.923, 5.552, -1.963], [0.0, 8.883, -1.963], [3.846, 2.221, -1.963], [5.77, 5.552, -1.963], [3.846, 8.883, -1.963], [7.693, 2.221, -1.963], [0.0, 6.662, -1.178], [-1.923, 9.993, -1.178], [1.923, 3.331, -1.178], [3.846, 6.662, -1.178], [1.923, 9.993, -1.178], [5.77, 3.331, -1.178], [-3.846, 6.662, -1.178], [0.0, 0.0, -1.178], [-1.923, 3.331, -1.178], [0.0, 6.662, 1.178], [-1.923, 9.993, 1.178], [1.923, 3.331, 1.178], [3.846, 6.662, 1.178], [1.923, 9.993, 1.178], [5.77, 3.331, 1.178], [-3.846, 6.662, 1.178], [5.77, 9.993, 1.178], [-1.923, 3.331, 1.178], [1.923, 7.773, 1.963], [5.77, 1.11, 1.963], [3.846, 4.442, 1.963], [5.77, 7.773, 1.963], [9.616, 1.11, 1.963], [7.693, 4.442, 1.963], [-1.923, 7.773, 1.963], [1.923, 1.11, 1.963], [0.0, 4.442, 1.963], [1.923, 7.773, 4.318], [5.77, 1.11, 4.318], [3.846, 4.442, 4.318], [5.77, 7.773, 4.318], [9.616, 1.11, 4.318], [7.693, 4.442, 4.318], [-1.923, 7.773, 4.318], [1.923, 1.11, 4.318], [0.0, 4.442, 4.318], [3.846, 8.883, 5.104], [7.693, 2.221, 5.104], [5.77, 5.552, 5.104], [-3.846, 8.883, 5.104], [0.0, 2.221, 5.104], [-1.923, 5.552, 5.104], [0.0, 8.883, 5.104], [3.846, 2.221, 5.104], [1.923, 5.552, 5.104], [-3.912, 8.903, 7.389], [7.678, 2.267, 7.436], [3.739, 2.2, 7.418], [5.726, 5.532, 7.44], [-1.851, 5.581, 7.471], [3.77, 8.938, 7.495], [1.938, 5.568, 7.514], [-0.079, 8.959, 7.534], [-3.787, 6.69, 8.207], [5.684, 3.219, 8.275], [3.676, 0.024, 8.35], [0.067, 6.759, 8.385], [3.88, 6.724, 8.367], [5.733, 9.874, 8.356], [7.63, 0.096, 8.328], [9.426, 3.446, 8.474], [2.023, 3.382, 8.462], [-0.053, 2.213, 8.712], [6.284, 5.178, 9.863], [3.015, 9.144, 10.208], [6.333, 8.773, 10.411], [2.657, 6.382, 10.567], [3.253, 3.045, 10.535], [8.313, 3.937, 10.554], [2.51, 0.75, 10.56], [-1.935, 8.821, 10.574], [-1.233, 6.283, 10.642], [0.659, 7.576, 10.682], [-3.585, 6.8, 10.6], [5.799, 3.029, 10.677], [4.955, 6.838, 10.742], [7.248, 0.919, 10.793], [0.021, 1.644, 11.045], [5.196, 0.332, 11.868], [3.548, 4.742, 12.14], [-2.112, 5.015, 12.362], [9.525, 0.338, 12.339], [7.938, 2.544, 12.45], [1.575, 2.702, 12.468], [0.824, 5.396, 12.545], [-5.015, 9.867, 12.489], [2.866, 7.584, 12.574], [6.538, 5.13, 12.605], [-1.374, 7.706, 12.607], [-1.07, 2.946, 12.776], [4.862, 2.788, 12.839], [3.013, 0.678, 12.88], [-3.755, 7.727, 12.869], [5.223, 7.85, 12.903], [0.847, 8.77, 12.948], [0.833, 6.813, 14.569], [-0.569, 4.326, 14.634], [9.493, 1.776, 14.637], [6.521, 6.752, 14.662], [5.151, 4.323, 14.648], [7.96, 4.305, 14.632], [2.309, 9.364, 14.702], [-3.404, 9.224, 14.655], [2.221, 4.341, 14.619], [3.776, 1.87, 14.709], [5.061, 9.361, 14.713], [-0.606, 9.386, 14.716], [6.675, 1.692, 14.807], [3.658, 6.568, 14.848], [0.787, 1.633, 14.821], [-2.084, 6.543, 14.881], [0.732, 8.606, 16.872], [3.595, 3.581, 16.885], [-5.001, 8.565, 16.908], [-2.126, 3.537, 16.888], [5.159, 5.959, 16.903], [8.03, 1.016, 16.873], [-0.584, 6.042, 16.855], [2.249, 0.981, 16.847], [2.225, 5.988, 16.866], [5.145, 1.008, 16.879], [-3.572, 5.967, 16.884], [-0.674, 1.019, 16.887], [3.718, 8.45, 16.868], [6.573, 3.473, 16.842], [-2.071, 8.459, 16.846], [0.818, 3.468, 16.814], [3.705, 0.038, 19.052], [0.803, 5.024, 19.048], [9.468, 0.013, 19.068], [6.584, 5.052, 19.078], [2.246, 7.631, 19.04], [5.121, 2.659, 19.025], [-3.526, 7.629, 19.037], [-0.635, 2.681, 19.009], [-0.648, 7.618, 19.047], [2.253, 2.612, 19.011], [5.156, 7.621, 19.047], [8.022, 2.66, 19.042], [6.583, 0.139, 19.064], [3.69, 5.159, 19.061], [0.817, 0.133, 19.042], [-2.062, 5.14, 19.047], [0.761, 1.859, 21.144], [-2.128, 6.859, 21.163], [6.516, 1.889, 21.133], [3.647, 6.887, 21.146], [-0.687, 9.284, 21.203], [2.234, 4.287, 21.165], [5.15, 9.303, 21.219], [8.028, 4.323, 21.241], [-3.546, 9.281, 21.247], [-0.636, 4.295, 21.232], [2.263, 9.289, 21.234], [5.131, 4.331, 21.222], [3.674, 1.776, 21.195], [0.789, 6.783, 21.201], [9.498, 1.786, 21.179], [6.582, 6.816, 21.256]]}}, {"contact_face": "(111)", "contact_strains_percent": [-6.9, -6.9], "area_angstrom2": 89.7, "formula": "Nb20Rh70Si113", "electron_barrier_eV": 0.44, "hole_barrier_eV": 0.67, "interface_energy_J_per_m2": -2.58, "depth_of_the_deepest_atom_whose_bonding_differs_from_the_bulks_angstrom": 4.0, "k_mesh": [4, 4, 1], "largest_force_eV_per_angstrom": 0.106, "relaxation_settled": true, "thickest_mixed_layer_angstrom": 5.9, "contact_atoms": 90, "contact_atoms_over_3.6_angstrom_from_the_semiconductors": 25, "structure_from_the_learned_potential": {"lattice_angstrom": [[-1.923, 9.993, 0.0], [-7.693, -6.662, 0.0], [3.159, -0.068, 37.588]], "species": ["Si", "Nb", "Rh", "Nb", "Nb", "Nb", "Rh", "Rh", "Rh", "Rh", "Rh", "Rh", "Si", "Si", "Si", "Si", "Si", "Si", "Si", "Rh", "Rh", "Nb", "Rh", "Rh", "Rh", "Rh", "Rh", "Rh", "Si", "Si", "Si", "Si", "Si", "Si", "Si", "Rh", "Nb", "Rh", "Rh", "Rh", "Rh", "Rh", "Rh", "Si", "Si", "Si", "Si", "Si", "Si", "Si", "Si", "Si", "Si", "Si", "Si", "Si", "Si", "Si", "Si", "Si", "Si", "Si", "Si", "Si", "Si", "Si", "Si", "Si", "Si", "Si", "Si", "Si", "Si", "Si", "Si", "Si", "Si", "Si", "Si", "Si", "Si", "Si", "Si", "Si", "Si", "Si", "Si", "Si", "Si", "Si", "Si", "Si", "Si", "Si", "Si", "Si", "Si", "Si", "Si", "Si", "Si", "Si", "Si", "Si", "Si", "Si", "Si", "Si", "Si", "Si", "Si", "Si", "Si", "Si", "Si", "Si", "Si", "Si", "Si", "Si", "Si", "Si", "Si", "Si", "Si", "Si", "Si", "Rh", "Rh", "Rh", "Rh", "Rh", "Si", "Rh", "Rh", "Si", "Si", "Rh", "Si", "Si", "Si", "Si", "Si", "Si", "Rh", "Rh", "Rh", "Rh", "Rh", "Rh", "Rh", "Nb", "Nb", "Si", "Si", "Si", "Si", "Si", "Rh", "Rh", "Rh", "Nb", "Rh", "Rh", "Nb", "Rh", "Rh", "Nb", "Rh", "Rh", "Nb", "Rh", "Rh", "Rh", "Rh", "Rh", "Rh", "Rh", "Rh", "Rh", "Rh", "Rh", "Rh", "Nb", "Nb", "Nb", "Nb", "Rh", "Rh", "Rh", "Rh", "Rh", "Rh", "Rh", "Rh", "Rh", "Rh", "Rh", "Rh", "Nb", "Nb", "Nb", "Nb"], "cartesian_positions_angstrom": [[0.026, 0.252, -15.475], [-2.172, 7.575, -15.516], [-7.903, -1.289, -15.719], [-0.873, 2.878, -15.384], [-4.88, -0.385, -15.453], [-5.291, 4.707, -14.912], [-2.958, -2.624, -15.289], [-3.352, 2.462, -14.788], [-7.876, 2.408, -14.192], [-5.846, -2.427, -14.214], [-2.699, 5.174, -14.403], [-2.082, -0.106, -14.267], [-7.464, 0.092, -14.02], [-5.92, -4.816, -14.228], [-5.568, 1.867, -14.3], [-3.834, -1.444, -13.199], [-3.811, 6.853, -13.143], [-2.138, 3.4, -12.916], [-2.115, 9.471, -12.76], [-4.096, -3.774, -12.733], [-7.934, -1.966, -12.745], [-3.482, 1.189, -12.346], [-1.589, 7.168, -12.498], [-0.328, 1.821, -13.018], [-4.529, 3.761, -12.527], [-7.592, 4.041, -12.087], [-5.754, -0.004, -12.415], [-2.128, -1.283, -11.499], [-6.225, 2.22, -11.701], [-6.319, -3.425, -11.566], [-1.351, 5.476, -10.793], [-4.371, -0.763, -10.52], [-5.791, 4.729, -10.643], [-3.267, 3.521, -10.529], [-0.667, 0.592, -10.604], [-3.673, 5.912, -10.747], [-8.623, 1.817, -10.353], [-0.976, 2.999, -10.574], [-6.854, -1.587, -9.973], [-2.901, 1.164, -9.839], [-4.384, -3.026, -9.967], [-6.246, -5.247, -9.623], [-5.774, 1.056, -9.705], [-3.929, -0.049, -8.037], [-3.836, 6.548, -8.478], [-7.654, 0.056, -8.405], [-9.561, 3.308, -8.191], [-5.873, -3.347, -8.195], [-1.884, 3.224, -8.307], [-5.727, 3.318, -8.518], [-7.75, -2.179, -7.505], [-1.89, 1.053, -7.437], [-1.953, 7.69, -7.582], [-3.799, -2.323, -7.515], [-3.825, 4.381, -7.501], [-7.574, 4.277, -7.377], [-5.822, 1.145, -7.356], [-7.693, -2.221, -5.104], [-1.923, 7.773, -5.104], [-5.77, 1.11, -5.104], [-7.693, 4.442, -5.104], [-1.923, 1.11, -5.104], [-3.846, 4.442, -5.104], [-3.846, -2.221, -5.104], [-5.77, -1.11, -4.318], [-7.693, 2.221, -4.318], [-3.846, 2.221, -4.318], [-5.77, 5.552, -4.318], [-7.693, -4.442, -4.318], [-1.923, 5.552, -4.318], [-1.923, -1.11, -4.318], [-5.77, -1.11, -1.963], [-7.693, 2.221, -1.963], [-3.846, 2.221, -1.963], [-5.77, 5.552, -1.963], [-7.693, -4.442, -1.963], [-1.923, 5.552, -1.963], [-1.923, -1.11, -1.963], [-3.846, 0.0, -1.178], [-5.77, 3.331, -1.178], [-1.923, 3.331, -1.178], [-3.846, 6.662, -1.178], [-5.77, -3.331, -1.178], [-7.693, 0.0, -1.178], [-1.923, 9.993, -1.178], [-3.846, 0.0, 1.178], [-5.77, 3.331, 1.178], [-1.923, 3.331, 1.178], [-3.846, 6.662, 1.178], [-5.77, -3.331, 1.178], [-7.693, 0.0, 1.178], [-1.923, 9.993, 1.178], [-1.923, 1.11, 1.963], [-3.846, 4.442, 1.963], [-7.693, -2.221, 1.963], [-1.923, 7.773, 1.963], [-3.846, -2.221, 1.963], [-5.77, 1.11, 1.963], [-7.693, 4.442, 1.963], [-1.923, 1.11, 4.318], [-3.846, 4.442, 4.318], [-7.693, -2.221, 4.318], [-1.923, 7.773, 4.318], [-3.846, -2.221, 4.318], [-5.77, 1.11, 4.318], [-7.693, 4.442, 4.318], [-7.693, -4.442, 5.104], [-1.923, 5.552, 5.104], [-5.77, -1.11, 5.104], [-7.693, 2.221, 5.104], [-1.923, -1.11, 5.104], [-3.846, 2.221, 5.104], [-5.77, 5.552, 5.104], [-1.954, -0.991, 7.368], [-3.837, 2.379, 7.475], [-7.744, 2.321, 7.496], [-1.916, 5.809, 7.449], [-7.668, -4.422, 7.438], [-5.713, 5.668, 7.48], [-5.709, -1.037, 7.559], [-1.881, 3.47, 8.036], [-3.858, 6.845, 8.279], [-3.811, 0.126, 8.363], [-5.786, -3.3, 8.205], [-5.805, 3.471, 8.32], [-0.09, 0.022, 8.32], [-7.612, -0.015, 8.496], [-1.453, 5.092, 9.834], [-4.253, 2.192, 9.958], [-7.23, 2.011, 9.9], [-1.193, 2.074, 9.878], [-6.502, 5.598, 9.996], [-2.492, -0.8, 10.134], [-6.129, -1.794, 10.184], [-3.751, 6.89, 10.665], [-5.728, 0.431, 10.733], [-6.652, -5.198, 10.649], [-2.184, 9.475, 10.644], [-3.572, 4.474, 10.766], [-8.982, 0.592, 10.806], [-5.915, 3.582, 11.157], [-4.14, -2.404, 11.306], [-7.977, -2.96, 11.32], [-2.628, 1.401, 11.651], [-6.027, -3.487, 12.538], [-2.573, -0.837, 12.513], [-5.412, 5.438, 12.57], [-2.049, 5.359, 12.523], [-6.385, 1.754, 12.639], [-0.412, 1.344, 12.668], [-3.934, 3.096, 12.74], [-7.166, -0.794, 12.817], [-9.057, 1.723, 13.186], [-7.629, 4.124, 13.227], [-1.725, 3.15, 13.391], [-4.312, 0.873, 13.569], [-3.7, 6.891, 13.317], [-4.362, -2.347, 13.757], [-5.808, 3.682, 14.685], [-6.327, -1.761, 15.016], [-8.697, -0.515, 14.972], [-1.386, 0.723, 15.174], [-8.42, 3.046, 15.326], [-3.021, 8.134, 15.132], [-3.272, 4.699, 15.06], [-3.633, -0.662, 15.157], [-5.111, 6.369, 15.333], [-5.867, -4.366, 15.523], [-8.448, -3.424, 15.435], [-3.645, 2.202, 15.568], [-6.475, 1.114, 15.416], [-4.41, -3.795, 17.573], [-0.462, -0.328, 17.375], [-5.235, 1.264, 17.622], [-1.917, 4.622, 17.33], [-6.867, -2.937, 17.582], [-2.852, 0.537, 17.519], [-7.677, 2.088, 17.704], [-4.117, 5.47, 18.51], [-6.258, -5.476, 18.015], [-2.455, -2.098, 17.455], [-7.305, -0.456, 17.348], [-3.548, 2.909, 18.701], [-5.638, 3.776, 17.203], [-1.987, 7.082, 17.36], [-4.868, -1.268, 17.326], [-1.108, 2.272, 17.936], [-4.27, 4.021, 21.209], [-8.112, 0.613, 19.834], [-3.292, -1.02, 19.727], [-7.104, -4.354, 20.19], [-6.483, 4.877, 20.055], [-2.836, 8.038, 19.713], [-5.712, -0.188, 19.736], [-1.856, 2.977, 20.755], [-6.072, 2.362, 19.902], [-2.231, 5.514, 20.216], [-5.221, -2.683, 19.695], [-1.334, 0.609, 19.831], [-3.835, 1.272, 20.909], [-7.495, -1.871, 20.619], [-4.656, 6.697, 20.904], [-8.616, 3.064, 20.607]]}, "structure_relaxed_in_r2scan": {"lattice_angstrom": [[-1.923, 9.993, 0.0], [-7.693, -6.662, 0.0], [3.183, -0.174, 37.608]], "species": ["Si", "Nb", "Rh", "Nb", "Nb", "Nb", "Rh", "Rh", "Rh", "Rh", "Rh", "Rh", "Si", "Si", "Si", "Si", "Si", "Si", "Si", "Rh", "Rh", "Nb", "Rh", "Rh", "Rh", "Rh", "Rh", "Rh", "Si", "Si", "Si", "Si", "Si", "Si", "Si", "Rh", "Nb", "Rh", "Rh", "Rh", "Rh", "Rh", "Rh", "Si", "Si", "Si", "Si", "Si", "Si", "Si", "Si", "Si", "Si", "Si", "Si", "Si", "Si", "Si", "Si", "Si", "Si", "Si", "Si", "Si", "Si", "Si", "Si", "Si", "Si", "Si", "Si", "Si", "Si", "Si", "Si", "Si", "Si", "Si", "Si", "Si", "Si", "Si", "Si", "Si", "Si", "Si", "Si", "Si", "Si", "Si", "Si", "Si", "Si", "Si", "Si", "Si", "Si", "Si", "Si", "Si", "Si", "Si", "Si", "Si", "Si", "Si", "Si", "Si", "Si", "Si", "Si", "Si", "Si", "Si", "Si", "Si", "Si", "Si", "Si", "Si", "Si", "Si", "Si", "Si", "Si", "Si", "Si", "Rh", "Rh", "Rh", "Rh", "Rh", "Si", "Rh", "Rh", "Si", "Si", "Rh", "Si", "Si", "Si", "Si", "Si", "Si", "Rh", "Rh", "Rh", "Rh", "Rh", "Rh", "Rh", "Nb", "Nb", "Si", "Si", "Si", "Si", "Si", "Rh", "Rh", "Rh", "Nb", "Rh", "Rh", "Nb", "Rh", "Rh", "Nb", "Rh", "Rh", "Nb", "Rh", "Rh", "Rh", "Rh", "Rh", "Rh", "Rh", "Rh", "Rh", "Rh", "Rh", "Rh", "Nb", "Nb", "Nb", "Nb", "Rh", "Rh", "Rh", "Rh", "Rh", "Rh", "Rh", "Rh", "Rh", "Rh", "Rh", "Rh", "Nb", "Nb", "Nb", "Nb"], "cartesian_positions_angstrom": [[-0.015, 0.265, -15.444], [-2.185, 7.594, -15.496], [-7.99, -1.296, -15.734], [-0.927, 2.888, -15.394], [-4.954, -0.384, -15.425], [-5.313, 4.698, -14.956], [-3.038, -2.655, -15.291], [-3.426, 2.4, -14.868], [-7.906, 2.416, -14.15], [-5.91, -2.467, -14.233], [-2.748, 5.129, -14.354], [-2.186, -0.144, -14.274], [-7.522, 0.072, -14.024], [-5.973, -4.852, -14.209], [-5.606, 1.857, -14.192], [-3.884, -1.532, -13.159], [-3.868, 6.832, -13.15], [-2.223, 3.319, -12.93], [-2.206, 9.404, -12.832], [-4.168, -3.911, -12.79], [-8.007, -2.037, -12.782], [-3.57, 1.107, -12.357], [-1.644, 7.129, -12.51], [-0.43, 1.782, -13.059], [-4.591, 3.686, -12.556], [-7.793, 4.031, -12.005], [-5.792, -0.083, -12.438], [-2.118, -1.321, -11.5], [-6.403, 2.183, -11.716], [-6.381, -3.499, -11.55], [-1.403, 5.422, -10.814], [-4.38, -0.811, -10.512], [-5.842, 4.658, -10.682], [-3.345, 3.429, -10.517], [-0.608, 0.57, -10.644], [-3.716, 5.839, -10.772], [-8.705, 1.708, -10.264], [-1.014, 2.968, -10.578], [-6.894, -1.562, -10.032], [-2.875, 1.105, -9.868], [-4.465, -3.081, -10.047], [-6.252, -5.259, -9.538], [-5.763, 1.072, -9.741], [-3.913, -0.026, -8.034], [-3.862, 6.539, -8.518], [-7.617, 0.036, -8.416], [-9.538, 3.279, -8.151], [-5.885, -3.314, -8.202], [-1.88, 3.217, -8.299], [-5.679, 3.282, -8.501], [-7.763, -2.192, -7.491], [-1.87, 1.036, -7.44], [-1.955, 7.641, -7.579], [-3.838, -2.316, -7.522], [-3.821, 4.381, -7.496], [-7.535, 4.202, -7.362], [-5.813, 1.133, -7.359], [-7.693, -2.221, -5.104], [-1.923, 7.773, -5.104], [-5.77, 1.11, -5.104], [-7.693, 4.442, -5.104], [-1.923, 1.11, -5.104], [-3.846, 4.442, -5.104], [-3.846, -2.221, -5.104], [-5.77, -1.11, -4.318], [-7.693, 2.221, -4.318], [-3.846, 2.221, -4.318], [-5.77, 5.552, -4.318], [-7.693, -4.442, -4.318], [-1.923, 5.552, -4.318], [-1.923, -1.11, -4.318], [-5.77, -1.11, -1.963], [-7.693, 2.221, -1.963], [-3.846, 2.221, -1.963], [-5.77, 5.552, -1.963], [-7.693, -4.442, -1.963], [-1.923, 5.552, -1.963], [-1.923, -1.11, -1.963], [-3.846, 0.0, -1.178], [-5.77, 3.331, -1.178], [-1.923, 3.331, -1.178], [-3.846, 6.662, -1.178], [-5.77, -3.331, -1.178], [-7.693, 0.0, -1.178], [-1.923, 9.993, -1.178], [-3.846, 0.0, 1.178], [-5.77, 3.331, 1.178], [-1.923, 3.331, 1.178], [-3.846, 6.662, 1.178], [-5.77, -3.331, 1.178], [-7.693, 0.0, 1.178], [-1.923, 9.993, 1.178], [-1.923, 1.11, 1.963], [-3.846, 4.442, 1.963], [-7.693, -2.221, 1.963], [-1.923, 7.773, 1.963], [-3.846, -2.221, 1.963], [-5.77, 1.11, 1.963], [-7.693, 4.442, 1.963], [-1.923, 1.11, 4.318], [-3.846, 4.442, 4.318], [-7.693, -2.221, 4.318], [-1.923, 7.773, 4.318], [-3.846, -2.221, 4.318], [-5.77, 1.11, 4.318], [-7.693, 4.442, 4.318], [-7.693, -4.442, 5.104], [-1.923, 5.552, 5.104], [-5.77, -1.11, 5.104], [-7.693, 2.221, 5.104], [-1.923, -1.11, 5.104], [-3.846, 2.221, 5.104], [-5.77, 5.552, 5.104], [-1.976, -0.881, 7.369], [-3.841, 2.515, 7.451], [-7.784, 2.456, 7.503], [-1.919, 6.017, 7.392], [-7.651, -4.304, 7.423], [-5.731, 5.741, 7.458], [-5.729, -0.933, 7.564], [-1.871, 3.622, 7.892], [-3.901, 6.945, 8.242], [-3.834, 0.196, 8.403], [-5.75, -3.251, 8.245], [-5.853, 3.558, 8.364], [-0.143, 0.146, 8.367], [-7.63, 0.122, 8.469], [-1.587, 5.214, 9.673], [-4.253, 2.267, 9.819], [-7.368, 2.106, 9.901], [-1.285, 2.149, 9.713], [-6.605, 5.534, 10.078], [-2.663, -0.76, 10.22], [-6.064, -1.686, 10.15], [-3.805, 6.95, 10.602], [-5.769, 0.577, 10.647], [-6.804, -5.119, 10.702], [-2.345, 9.634, 10.737], [-3.616, 4.534, 10.73], [-9.124, 0.715, 10.716], [-5.848, 3.56, 11.177], [-4.17, -2.428, 11.338], [-7.952, -2.802, 11.021], [-2.227, 1.399, 11.775], [-6.114, -3.542, 12.435], [-2.606, -0.849, 12.582], [-5.308, 5.47, 12.594], [-1.947, 5.469, 12.368], [-6.215, 1.731, 12.658], [-0.216, 1.09, 13.198], [-3.742, 3.075, 12.668], [-7.038, -0.781, 12.758], [-8.906, 1.722, 13.159], [-7.47, 4.046, 13.198], [-1.337, 3.283, 13.212], [-4.18, 0.872, 13.576], [-3.551, 6.91, 13.325], [-4.369, -2.449, 13.793], [-5.714, 3.656, 14.648], [-6.37, -1.793, 14.958], [-8.746, -0.544, 14.898], [-1.425, 0.651, 15.39], [-8.392, 3.043, 15.396], [-2.968, 8.129, 15.166], [-3.208, 4.591, 14.915], [-3.66, -0.744, 15.197], [-4.978, 6.329, 15.347], [-5.83, -4.385, 15.451], [-8.476, -3.544, 15.386], [-3.666, 2.12, 15.605], [-6.448, 1.095, 15.399], [-4.391, -3.799, 17.524], [-0.453, -0.324, 17.502], [-5.27, 1.245, 17.617], [-1.974, 4.525, 17.228], [-6.9, -3.021, 17.436], [-2.894, 0.524, 17.686], [-7.711, 2.009, 17.767], [-4.103, 5.522, 18.452], [-6.19, -5.518, 17.982], [-2.476, -2.056, 17.427], [-7.334, -0.507, 17.259], [-3.647, 2.956, 18.722], [-5.677, 3.747, 17.153], [-2.013, 7.018, 17.332], [-4.917, -1.309, 17.372], [-1.171, 2.298, 18.124], [-4.278, 3.892, 21.255], [-8.119, 0.507, 19.882], [-3.305, -1.116, 19.774], [-7.102, -4.458, 20.146], [-6.461, 4.802, 20.068], [-2.838, 7.932, 19.684], [-5.707, -0.261, 19.691], [-1.856, 2.867, 20.716], [-6.095, 2.275, 19.94], [-2.24, 5.39, 20.19], [-5.248, -2.774, 19.641], [-1.328, 0.489, 19.922], [-3.838, 1.177, 20.958], [-7.439, -1.93, 20.72], [-4.652, 6.617, 20.904], [-8.64, 2.951, 20.693]]}}], "notes_on_the_results": {"notes": ["in all of its cells the two crystals have mixed, so the interface isn't abrupt: the barrier there is that of the mixed layer found, and not of the contact's own crystal and face, and the interface energy includes the heat of that reaction, as far as this thin cell and short search let it go", "the search could add or remove atoms at the chemical potentials given, as if from a reservoir, and the interface energy includes what that gained; had the two crystals been their only source, with pure elements left over, the same cells would give −1.18 J/m², or less if those elements reacted in turn", "in cell 2 the thin contact has sheared, changed its structure or lost its order, as most atoms in its middle have left its crystal's sites, and the interface energy includes what that gained"]}, "run_times": ["structure search with the learned potential PET-MAD, 3 runs (203 to 252 atoms): 1,109 to 1,458 s each on 16 vCPUs (AMD EPYC).", "r²SCAN relaxation in our DFT code (252 atoms): 284 s on 60 vCPUs (AMD EPYC).", "r²SCAN single point in our DFT code (252 atoms): 1,437 s on 60 vCPUs (AMD EPYC).", "r²SCAN relaxation in our DFT code (203 atoms): 564 s on 16 vCPUs (Intel Xeon).", "r²SCAN single point in our DFT code (203 atoms): 293 s on 60 vCPUs (Intel Xeon)."]}